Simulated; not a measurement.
{"formula": "Hf2ON2", "space_group": "P1", "property": "effective masses", "method": {"name": "r²SCAN without spin–orbit coupling or phonons, as the bare bands' conductivity masses, averaged over each edge's carriers at 300 K", "program": "The DFT code and BoltzTraP2 26.3.1", "known_error": "In our tests against HSE06 with spin–orbit coupling, r²SCAN's mean masses were 8% off for the electrons of 12 semiconductors and 13% off for the holes of nine, which were mostly too light."}, "notes": ["A carrier's mass is the harmonic mean over directions.", "The distance to the next band is the least at one k-point, among the states within 0.1 eV of the edge.", "Coordinates of k are in the reciprocal axes of the conventional cell.", "The remaining notes are on the crystal's structure and ground state.", "The gap in r²SCAN is typically 20 to 30% too narrow, by our tests."], "caution": "The crystal's structure or ground state is in some doubt; see the notes after the results.", "structure": {"cell": {"a": 8.682, "b": 8.699, "c": 8.715, "alpha": 109.53, "beta": 109.33, "gamma": 109.4}, "sites": [["Hf", "1a", 0, 0, 0], ["Hf", "1a", -0.0002, 0.5111, 0.5013], ["Hf", "1a", 0.0284, 0.7942, 0.2468], ["Hf", "1a", 0.2052, 0.2607, 0.4673], ["Hf", "1a", 0.2461, 0.4825, 0.2152], ["Hf", "1a", 0.2499, 0.9812, 0.7136], ["Hf", "1a", 0.2858, 0.76, 0.0416], ["Hf", "1a", 0.4604, 0.7224, 0.7481], ["Hf", "1a", 0.4809, 0.0028, 0.4947], ["Hf", "1a", 0.4975, 0.5075, 0.9864], ["Hf", "1a", 0.531, 0.2892, 0.2517], ["Hf", "1a", 0.7047, 0.2574, 0.9649], ["Hf", "1a", 0.7442, 0.038, 0.2831], ["Hf", "1a", 0.7493, 0.5411, 0.7844], ["Hf", "1a", 0.7924, 0.7573, 0.5341], ["Hf", "1a", 0.9746, 0.2288, 0.7531], ["O", "1a", 0.2227, 0.7429, 0.7688], ["O", "1a", 0.268, 0.2372, 0.2302], ["O", "1a", 0.5278, 0.5605, 0.2809], ["O", "1a", 0.7193, 0.9547, 0.4807], ["O", "1a", 0.7272, 0.7833, 0.7663], ["O", "1a", 0.7429, 0.2796, 0.7303], ["O", "1a", 0.7745, 0.271, 0.2263], ["O", "1a", 0.9627, 0.2515, 0.0191], ["N", "1a", 0.0025, 0.2791, 0.5441], ["N", "1a", 0.0335, 0.7725, 0.9813], ["N", "1a", 0.037, 0.0208, 0.7711], ["N", "1a", 0.2239, 0.4723, 0.9564], ["N", "1a", 0.2329, 0.5185, 0.4636], ["N", "1a", 0.261, 0.7389, 0.2733], ["N", "1a", 0.2726, 0.0588, 0.5146], ["N", "1a", 0.454, 0.2368, 0.974], ["N", "1a", 0.4671, 0.4638, 0.7256], ["N", "1a", 0.4903, 0.0495, 0.2664], ["N", "1a", 0.5128, 0.9741, 0.738], ["N", "1a", 0.5411, 0.7812, 0.0308], ["N", "1a", 0.7557, 0.496, 0.5317], ["N", "1a", 0.7708, 0.5379, 0.0422], ["N", "1a", 0.9521, 0.0007, 0.2223], ["N", "1a", 0.9842, 0.7344, 0.4539]], "relaxed_in": "r²SCAN", "starting_structure": "a calculated one from the Materials Project"}, "values": {"electron_mass_mₑ": 0.71, "electron_masses_by_direction_mₑ": {"at 8° from [110]": 0.61, "at 14° from [011]": 0.69, "at 11° from [101]": 0.9}, "electron_density_of_states_mass_mₑ": 0.72, "effective_density_of_conduction_states_at_300_K_per_cm3": 1.5e+19, "conduction_bottom_at": "Γ", "distance_to_the_next_conduction_band_eV": 0.47, "hole_mass_mₑ": 1.4, "hole_masses_by_direction_mₑ": {"at 9° from the normal to the ac plane": 0.91, "at 9° from [10−1]": 1.2, "at 13° from [101]": 5.9}, "hole_density_of_states_mass_mₑ": 1.9, "effective_density_of_valence_states_at_300_K_per_cm3": 6.5e+19, "valence_top_at": "zone-boundary point k = (0.5, −0.5, 0.5)", "distance_to_the_next_valence_band_eV": 0.05}, "ground_state": {"method": "r²SCAN", "program": "dft", "energy_above_hull_meV_per_atom": 11, "magnetic_order": "none"}, "notes_on_the_results": {"notes": ["The remaining notes are on the crystal's structure and ground state.", "The crystal lies 11 meV per atom above another structure of this formula, one from the Materials Project in space group P1 too but with its atoms arranged differently."]}, "run_times": {"this_property": ["r²SCAN single point with band energies, 5 runs (40 atoms, 3×3×3 k-mesh): from 2.1 min (bands at 63 k-points) to 4.5 min (bands at 320 k-points) on 16 vCPUs, summing to 15 min.", "BoltzTraP2, band interpolation and Boltzmann transport (40 atoms, 5 bands, 582 irreducible k-points): 5 s on 4 vCPUs (AMD EPYC).", "Together these used 4.0 vCPU-hours."]}}